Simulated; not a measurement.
{"title": "On fluorinated monoclinic ZrO₂(-111), with 18.0 F per nm², one Zr atom takes 4 CF₃COO in exchange for the surface's halide", "sort": "ligand exchange", "process": "A model of a step in thermal atomic layer etching. Materials and reagents are varied systematically, so this pair needn't be a known or workable etch.", "surface": "fluorinated monoclinic ZrO₂(-111), with 18.0 F per nm². The reacting atom is one of the top Zr atoms, chosen for its bonds to F. As prepared it has 5 F and 3 O as neighbours, of which 1 F is terminal. But the starting surface here is a rebuilt form that a search found, 0.85 eV below the prepared one in r²SCAN+rVV10, in which the Zr atom has already come out onto the surface, 6.4 Å from its site, and has 6 F as neighbours. An O and an F have also traded sites 8 Å from that atom, which gives 0.2 eV of that gain.", "notation": "Each energy is that of its equation's right side less the left, so it's negative where energy is released. What isn't in square brackets is a gas.", "series": [{"series": "On fluorides and fluorinated surfaces, a metal atom takes 4 CF₃COO in exchange for the surface's halide", "what_changes": "the surface", "here": "fluorinated monoclinic ZrO₂(-111), with 18.0 F per nm²"}, {"series": "On fluorinated monoclinic ZrO₂(-111), with 18.0 F per nm², one Zr atom takes 4 of an anionic ligand in exchange for the surface's halide", "what_changes": "the ligand", "here": "CF₃COO"}, {"series": "On fluorinated monoclinic ZrO₂(-111), with 18.0 F per nm², one Zr atom takes one CF₃COO after another", "what_changes": "their number", "here": 4}, {"series": "On fluorides and fluorinated surfaces, a metal atom takes as many CF₃COO as its valence", "what_changes": "the surface", "here": "fluorinated monoclinic ZrO₂(-111), with 18.0 F per nm²"}], "method": {"slab": "The slab was cut from the bulk crystal, with 3 trilayers, of which the lowest is held. Some of the top layer's O were each exchanged for two F, at places that were sought with the learned potential PET-MAD and ranked in r²SCAN+rVV10. That layer is an oxyfluoride, with about a quarter of the F below the surface. Its back has the same ending, which is held too. For this record DFT relaxed all but the 48 held atoms of the slab's 132 (Zr₃₆O₄₈F₄₈), in a periodic cell of 11.97 by 12.18 Å at 114° (1.33 nm²) that is 30 Å high.", "dft": "Plane-wave PAW DFT in our DFT code, with a cutoff of 570 eV (around which the plane waves fade out), the Γ point alone, Gaussian smearing of 0.02 eV and a dipole correction. Each gas is one molecule in a box, at the same cutoff. Structures were converged on r²SCAN+rVV10's own forces, to 0.03 eV/Å unless a doubt says otherwise, by our optimiser, in which a learned potential only chooses the next point. Each energy is then a single point with a search for lower electronic states, magnetic ones included. The values in HSE06-D3(BJ), rev-vdW-DF2, RPBE and ωB97M-V are such single points on r²SCAN+rVV10's structures, and not those methods' own minima or saddles. RPBE has no dispersion term, so can put a state that dispersion binds, as it does a large adsorbed molecule, far too high.", "search": "Each changed surface was searched with the potential PET-MAD-S 1.6, learned from r²SCAN without spin, with D3(BJ) added, in 528 to 768 relaxations from random starts, short hot dynamics, ligands placed anew and hops of anions. Only forms in which every ligand is whole and bonded to the reacting atom, and no other metal atom has moved by over 1.6 Å, were counted. Those counts include a deeper search, from new starts and with more moves of anions, for the starting surface, the surface with 3 CF₃COO on its Zr atom and 3 F fewer, the surface with 4 CF₃COO on its Zr atom and 4 F fewer and the surface without its Zr atom and 4 F. The prepared surface stays the start unless DFT puts another form over 0.1 eV lower. For the surface with 3 CF₃COO on its Zr atom and 3 F fewer, DFT also relaxed a form that was found from another start, or on the matching slab of Hf. For the surface with 4 CF₃COO on its Zr atom and 4 F fewer, DFT also relaxed a form that was found from another start, or on the matching slab of Hf. A further search began from a form of the state before that DFT had relaxed. The vacancy was also searched without the limit on moves, which found nothing over 0.1 eV below the given form. More starts were then made from these states' forms and their relatives' (with other ligands, or more or fewer, on this slab or a like one), and most were first relaxed and ranked with a second learned potential. Such a start led DFT to the given form of [the starting surface], [the surface with 3 CF₃COO on its Zr atom and 3 F fewer], [the surface with 4 CF₃COO on its Zr atom and 4 F fewer] and [the surface without its Zr atom and 4 F]. This record's counts and times leave out that ranking, and the starts that weren't kept. Molecules' shapes and spins were searched with the learned potential OrbMol-v2. DFT relaxed the lowest one or few of each, and its own lowest is given. A lower form may exist."}, "known_errors": ["This sort missed our check against the temperatures at which chlorosilanes and TiCl₄ begin to etch fluoride powders, which tests only an order. Over 17 cases, the energy of an atom's whole removal from one flat face in r²SCAN+rVV10 put 28 of 38 like pairs (74%) in the measured order, where the mark was 75% and chance gives 50%. Those cases rest on seven slabs, and no other ligand or sort of surface was tested.", "A search with twice the effort and another seed led DFT to a form of one of the changed surfaces over 0.1 eV lower in 11 of 46 repeated cases (by up to 1.33 eV). Those repeats were made without any deeper search. On halides, slabs with 1.5 to 2.1 times the atoms changed 12 cases' energies by 0.076 eV on average (2.1% of their mean size), and by at most 0.22. VASP, on the same structures and where it found the same total moments, changed 26 cases' energies by 0.035 eV on average (1.3% of their mean size), and by at most 0.18. A finer k-mesh changed 24 cases' energies by 0.007 eV on average (0.2% of their mean size), and by at most 0.08.", "With two or more ligands on the atom, one search alone can miss a far lower form. ", "Molecules and crystals passed our check of the changes between like cases, against measured or tabulated enthalpies, which include the vibrations that these energies lack. r²SCAN+rVV10's mean errors, with their shares of the enthalpies' mean size, were 0.17 eV (5%) for 19 sublimations of halides, 0.10 eV (9%) for 13 gaseous dimers and adducts, 0.31 eV (33%) for 9 gas reactions that each exchange two to four F for Cl (half of it from InF₃ alone) and 0.33 eV (35%) for 4 reactions that form gaseous acetylacetonates. In the first two groups its values mostly lie above the enthalpies. On r²SCAN+rVV10's structures the four shares were 4, 8, 50 and 52% in HSE06-D3(BJ); 11, 10, 39 and 46% in rev-vdW-DF2; 43, 42, 41 and 53% in RPBE; 4, 5, 35 and 24% in ωB97M-V.", "Energies are electronic ones, extrapolated to no smearing, with no zero-point, thermal or entropy terms and no spin–orbit coupling. They hold for this slab and coverage, and the slab's size wasn't varied for this case.", "These are differences between minima. No barrier was calculated, nor any decomposition of the ligands, and each gas is the one written molecule, though some would condense or form larger ones."], "doubts": ["Some of these results are doubtful; see the notes after them."], "values": [{"quantity": "energy to take up the last ligand from its acid", "definition": "[the surface with 3 CF₃COO on its Zr atom and 3 F fewer] + CF₃COOH → [the surface with 4 CF₃COO on its Zr atom and 4 F fewer] + HF", "eV": {"r²SCAN+rVV10": -0.51, "rev-vdW-DF2": -0.29, "ωB97M-V": -0.59}}, {"quantity": "energy for the atom to leave with its ligands", "definition": "[the surface with 4 CF₃COO on its Zr atom and 4 F fewer] → [the surface without its Zr atom and 4 F] + Zr(CF₃COO)₄", "eV": {"r²SCAN+rVV10": 4.84, "HSE06-D3(BJ)": 4.56, "rev-vdW-DF2": 3.77, "ωB97M-V": 5.15}}, {"quantity": "energy for the atom to leave as its plain halide", "definition": "[the starting surface] → [the surface without its Zr atom and 4 F] + ZrF₄", "eV": {"r²SCAN+rVV10": 2.66, "HSE06-D3(BJ)": 2.46, "rev-vdW-DF2": 2.09, "RPBE": 0.89, "ωB97M-V": 2.71}, "agreement": "The 4 methods with dispersion agree on the sign, and span 0.62 eV, or 23% of r²SCAN+rVV10's value. RPBE, without dispersion, has the same sign as r²SCAN+rVV10."}, {"quantity": "energy of the whole removal from this site", "definition": "[the starting surface] + 4 CF₃COOH → [the surface without its Zr atom and 4 F] + Zr(CF₃COO)₄ + 4 HF", "eV": {"r²SCAN+rVV10": 3.41, "HSE06-D3(BJ)": 3.35, "rev-vdW-DF2": 3.12, "RPBE": 2.74, "ωB97M-V": 3.42}, "agreement": "The 4 methods with dispersion agree on the sign, and span 0.30 eV, or 9% of r²SCAN+rVV10's value. RPBE, without dispersion, has the same sign as r²SCAN+rVV10."}], "notes": ["With 3 CF₃COO, 1 of the surface's own O has changed site. That state's energy includes this, on which the methods can differ much.", "With 3 CF₃COO, the Zr atom has moved 5.8 Å from its place in the rebuilt surface.", "With 4 CF₃COO, 1 of the surface's own O has changed site. That state's energy includes this, on which the methods can differ much.", "With 4 CF₃COO, the Zr atom has moved 5.7 Å from its place in the rebuilt surface."], "states": {"about": "All of these are r²SCAN+rVV10's, unless a key names another method. An atom's number is its place in the cell, and a bonded neighbour is any atom within about 1.3 times the sum of the covalent radii. A slab's gap and edges are those of the whole thin slab at its k-points, surface states and underside included, so they aren't the material's own. Where a molecule has no bound empty level, its LUMO is a state of its box. The dipole is the whole cell's, and is positive where its positive end is on top. Numbers differ from state to state. Positions are those of the reacting atom, its ligands and their bonded neighbours, or of the atoms around a vacancy, with the vacuum along +z.", "each": [{"state": "the starting surface", "formula": "Zr₃₆O₄₈F₄₈", "other_starts_relaxed_by_dft_lie_higher_by_eV": [0.19, 0.33, 0.33, 0.37, 0.37, 0.43, 0.43, 0.85], "bonded_neighbours_Å": {"Zr112": "F128 1.89, F131 1.89, F95 1.90, F124 2.22, F130 2.22, F127 2.24"}, "bonds_that_tie_it_to_the_surface_Å": {"Zr112": [2.22, 2.22, 2.24]}, "bader_charges_e": {"Zr112": 2.82}, "gap_eV": {"r²SCAN+rVV10": 4.6, "HSE06-D3(BJ)": 5.74}, "band_edges_from_the_vacuum_eV": {"r²SCAN+rVV10": {"highest_filled": -9.79, "lowest_empty": -5.18}, "HSE06-D3(BJ)": {"highest_filled": -10.65, "lowest_empty": -4.91}}, "dipole_e_Å": -0.2, "positions_Å": "F95 0.27 -3.77 18.82; Zr112 -0.48 -2.16 18.16; F124 -1.20 -0.70 16.65; F127 0.88 -2.41 16.40; F128 -1.99 -1.82 19.26; F130 -1.85 -3.40 16.92; F131 0.73 -0.84 18.77"}, {"state": "the surface with 3 CF₃COO on its Zr atom and 3 F fewer", "formula": "Zr₃₆C₆O₅₄F₅₄", "other_starts_relaxed_by_dft_lie_higher_by_eV": [0.15, 0.33, 0.41, 0.46, 0.47, 0.56, 1.74, 1.88, 1.93, 2.02], "bonded_neighbours_Å": {"Zr111": "F128 1.89, F126 2.06, F117 2.13, O136 2.08, O143 2.08, O150 2.09"}, "bonds_that_tie_it_to_the_surface_Å": {"Zr111": [2.06, 2.13]}, "ligands'_bonds_to_metal_atoms_Å": ["CF₃COO: O130–Zr103 2.20, O136–Zr111 2.08", "CF₃COO: O137–Zr102 2.22, O143–Zr111 2.08", "CF₃COO: O144–Zr104 2.20, O150–Zr111 2.09"], "rise_from_its_starting_place_Å": -0.37, "bader_charges_e": {"Zr111": 2.84, "O130": -1.26, "O136": -1.26, "O137": -1.26, "O143": -1.26, "O144": -1.25, "O150": -1.26, "sum over the ligands": -2.08}, "gap_eV": {"r²SCAN+rVV10": 4.39, "HSE06-D3(BJ)": 5.58}, "dipole_e_Å": 0.36}, {"state": "the surface with 4 CF₃COO on its Zr atom and 4 F fewer", "formula": "Zr₃₆C₈O₅₆F₅₆", "other_starts_relaxed_by_dft_lie_higher_by_eV": [0.09, 0.59, 0.8, 0.83, 0.86, 0.95, 1.96, 2.08, 2.14, 2.4], "bonded_neighbours_Å": {"Zr111": "F127 1.88, F117 2.11, F125 2.16, O143 2.12, O135 2.16, O136 2.20, O156 2.24"}, "bonds_that_tie_it_to_the_surface_Å": {"Zr111": [2.11, 2.16]}, "ligands'_bonds_to_metal_atoms_Å": ["CF₃COO: O129–Zr103 2.17, O135–Zr111 2.16", "CF₃COO: O136–Zr111 2.20, O142–Zr102 2.12", "CF₃COO: O143–Zr111 2.12, O149–Zr104 2.19", "CF₃COO: O150–Zr106 2.18, O156–Zr111 2.24"], "rise_from_its_starting_place_Å": -0.45, "bader_charges_e": {"Zr111": 2.86, "O129": -1.26, "O135": -1.25, "O136": -1.24, "O142": -1.27, "O143": -1.26, "O149": -1.25, "O150": -1.26, "O156": -1.25, "sum over the ligands": -2.83}, "gap_eV": {"r²SCAN+rVV10": 4.49, "HSE06-D3(BJ)": 5.67}, "band_edges_from_the_vacuum_eV": {"r²SCAN+rVV10": {"highest_filled": -9.16, "lowest_empty": -4.66}, "HSE06-D3(BJ)": {"highest_filled": -10.06, "lowest_empty": -4.4}}, "dipole_e_Å": 0.17, "positions_Å": "Zr102 -1.83 -0.18 14.74; Zr103 4.62 3.35 14.73; Zr104 -1.28 7.08 14.70; Zr106 -4.31 2.02 14.67; Zr111 0.54 3.42 17.71; F117 0.68 2.43 15.85; F125 1.76 4.69 16.46; F127 0.68 3.64 19.57; O129 4.44 3.27 16.90; C130 3.78 2.75 17.82; C131 4.60 2.23 19.04; F132 4.80 3.28 19.85; F133 5.79 1.77 18.65; F134 3.95 1.29 19.70; O135 2.54 2.64 17.91; O136 -0.03 1.36 18.21; C137 -0.57 0.31 17.82; C138 -0.89 -0.76 18.89; F139 -0.14 -1.84 18.68; F140 -0.66 -0.31 20.12; F141 -2.18 -1.10 18.79; O142 -0.91 0.01 16.65; O143 -0.35 5.35 17.73; C144 -0.06 6.56 17.62; C145 0.83 7.16 18.74; F146 1.25 8.38 18.44; F147 0.12 7.20 19.88; F148 1.89 6.37 18.93; O149 -0.43 7.31 16.70; O150 -3.70 3.27 16.35; C151 -2.75 3.45 17.16; C152 -3.15 4.18 18.47; F153 -4.32 3.75 18.92; F154 -3.24 5.50 18.24; F155 -2.22 3.98 19.41; O156 -1.57 3.13 16.99"}, {"state": "CF₃COOH", "formula": "C₂HO₂F₃", "bonded_neighbours_Å": {"H1": "O2 0.97"}, "bader_charges_e": {"H1": 0.61, "O8": -1.18}}, {"state": "HF", "formula": "HF", "bonded_neighbours_Å": {"H1": "F2 0.92"}, "bader_charges_e": {"H1": 0.72, "F2": -0.72}}, {"state": "the surface without its Zr atom and 4 F", "formula": "Zr₃₅O₄₈F₄₄", "other_starts_relaxed_by_dft_lie_higher_by_eV": [0.06, 0.09, 0.1, 0.12, 0.15, 1.17, 1.21, 1.3, 1.33, 1.37], "bonded_neighbours_Å": {"F123": "Zr105 1.89", "F126": "Zr111 1.89", "F121": "Zr102 1.89", "Zr105": "F123 1.89, F99 2.23, O92 2.12, O109 2.15, O89 2.19, O86 2.23, O79 2.25", "F124": "Zr106 1.90", "Zr112": "F127 1.88, F117 2.12, F100 2.24, F114 2.41, O85 2.06, O109 2.15, O89 2.16", "Zr106": "F124 1.90, F119 2.19, O88 2.11, O108 2.13, O85 2.16, O91 2.25, O80 2.30"}, "gap_eV": {"r²SCAN+rVV10": 4.55, "HSE06-D3(BJ)": 5.69}, "dipole_e_Å": 0.01, "positions_Å": "Zr105 8.45 9.46 14.56; Zr106 14.61 13.20 14.60; Zr112 11.37 10.92 15.24; F121 5.50 10.90 16.69; F123 8.24 9.57 16.44; F124 14.81 12.93 16.47; F126 4.81 7.33 17.01"}, {"state": "Zr(CF₃COO)₄", "formula": "ZrC₈O₈F₁₂", "bonded_neighbours_Å": {"Zr1": "8 O at 2.21 to 2.22, C17 2.55, C3 2.55, C10 2.55, C24 2.55"}, "bader_charges_e": {"Zr1": 2.71, "O2": -1.21, "O8": -1.19, "O9": -1.21, "O15": -1.19, "O16": -1.19, "O22": -1.21, "O23": -1.21, "O29": -1.19}, "homo_lumo_gap_eV": {"r²SCAN+rVV10": 4.65, "HSE06-D3(BJ)": 6.02}, "positions_Å": "Zr1 8.60 10.31 10.28; O2 8.97 11.32 8.36; C3 7.89 11.97 8.49; C4 7.50 12.97 7.39; F5 7.39 12.33 6.22; F6 6.34 13.56 7.66; F7 8.45 13.90 7.28; O8 7.16 11.81 9.50; O9 8.81 9.00 12.04; C10 7.71 9.44 12.51; C11 7.20 8.87 13.84; F12 6.09 9.49 14.23; F13 6.94 7.57 13.70; F14 8.14 9.02 14.78; O15 7.06 10.31 11.88; O16 10.79 10.57 10.55; C17 10.58 11.63 11.19; C18 11.75 12.47 11.75; F19 12.91 11.88 11.52; F20 11.59 12.64 13.06; F21 11.74 13.67 11.16; O22 9.40 12.03 11.40; O23 7.23 8.87 9.32; C24 8.22 8.19 8.92; C25 7.95 6.92 8.10; F26 7.14 6.10 8.78; F27 7.34 7.26 6.96; F28 9.07 6.28 7.81; O29 9.39 8.53 9.20"}, {"state": "ZrF₄", "formula": "ZrF₄", "bonded_neighbours_Å": {"Zr1": "F5 1.90, F3 1.90, F2 1.90, F4 1.90"}, "bader_charges_e": {"Zr1": 2.75, "F5": -0.69}}]}, "notes_on_the_results": {"doubts": ["In the surface with 4 CF₃COO on its Zr atom and 4 F fewer the ligands come within 2.7 Å of their periodic images, so its energy is that of a crowded layer.", "In the surface with 4 CF₃COO on its Zr atom and 4 F fewer, 3 atoms that lay over 6 Å from the site have moved by over 0.9 Å, so its energy includes a wider rearrangement, and may depend on the cell."]}, "run_times": ["r²SCAN+rVV10 relaxation in our DFT code, with the learned potential PET-MAD choosing the steps, 70 runs (127 to 156 atoms): 41 to 914 s each on 16 vCPUs (AMD EPYC, AMD EPYC 9755, Intel Xeon).", "r²SCAN+rVV10 single point in our DFT code, with a search for lower electronic states, 70 runs (127 to 156 atoms): 79 to 476 s each on 16 vCPUs (AMD EPYC, AMD EPYC 9755, Intel Xeon, Intel Xeon 6975P-C, Intel Xeon Platinum 8259CL, Intel Xeon Platinum 8488C).", "search for low forms with the learned potential PET-MAD and D3(BJ), 18 runs (127 to 156 atoms): 1,000 to 5,855 s each on 16 vCPUs (AMD EPYC, Intel Xeon).", "search for low forms with the learned potential PET-MAD and D3(BJ), 2 runs (132 atoms): 2,909 to 4,368 s each on 32 vCPUs (AMD EPYC, Intel Xeon).", "rev-vdW-DF2 single point in our DFT code, with a search for lower electronic states, 5 runs (127 to 156 atoms): 92 to 160 s each on 16 vCPUs (AMD EPYC 9755).", "RPBE single point in our DFT code, with a search for lower electronic states, 5 runs (127 to 156 atoms): 79 to 178 s each on 16 vCPUs (AMD EPYC 9755).", "HSE06-D3(BJ) single point in our DFT code, with a search for lower electronic states, 5 runs (127 to 156 atoms): 18 to 30 s each on one H100.", "ωB97M-V single point in our DFT code, with a search for lower electronic states, 5 runs (127 to 156 atoms): 46 to 71 s each on one H100.", "search for a molecule's low forms with the learned potential OrbMol-v2, 4 runs (2 to 29 atoms): 13 to 263 s each on 8 vCPUs (AMD EPYC, Intel Xeon).", "r²SCAN+rVV10 relaxation of a molecule in our DFT code, with the learned potential OrbMol-v2 choosing the steps, 4 runs (2 to 29 atoms): 12 to 75 s each on 16 vCPUs (AMD EPYC, Intel Xeon).", "r²SCAN+rVV10 single point of a molecule in our DFT code, with a search for lower electronic states, 3 runs (2 to 8 atoms): 32 to 44 s each on 8 vCPUs (AMD EPYC).", "rev-vdW-DF2 single point of a molecule in our DFT code, with a search for lower electronic states, 3 runs (2 to 8 atoms): 18 to 27 s each on 8 vCPUs (AMD EPYC).", "RPBE single point of a molecule in our DFT code, with a search for lower electronic states, 3 runs (2 to 8 atoms): 9 to 14 s each on 8 vCPUs (AMD EPYC).", "HSE06-D3(BJ) single point of a molecule in our DFT code, with a search for lower electronic states, 2 runs (5 to 8 atoms): 12 to 15 s each on one H200.", "ωB97M-V single point of a molecule in our DFT code, with a search for lower electronic states, 2 runs (5 to 8 atoms): 14 to 19 s each on one H200.", "HSE06-D3(BJ) single point of a molecule in our DFT code, with a search for lower electronic states (2 atoms): 19 s on 8 vCPUs (AMD EPYC).", "ωB97M-V single point of a molecule in our DFT code, with a search for lower electronic states (2 atoms): 66 s on 8 vCPUs (AMD EPYC).", "r²SCAN+rVV10 single point of a molecule in our DFT code, with a search for lower electronic states (29 atoms): 94 s on 16 vCPUs (Intel Xeon).", "rev-vdW-DF2 single point of a molecule in our DFT code, with a search for lower electronic states (29 atoms): 60 s on 16 vCPUs (Intel Xeon).", "RPBE single point of a molecule in our DFT code, with a search for lower electronic states (29 atoms): 36 s on 16 vCPUs (Intel Xeon).", "HSE06-D3(BJ) single point of a molecule in our DFT code, with a search for lower electronic states (29 atoms): 275 s on 16 vCPUs (Intel Xeon).", "ωB97M-V single point of a molecule in our DFT code, with a search for lower electronic states (29 atoms): 304 s on 16 vCPUs (AMD EPYC)."]}